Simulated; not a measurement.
{"formula": "BaCaPd4", "space_group": "F-43m", "property": "electric field gradients and quadrupole couplings", "method": {"name": "r²SCAN", "program": "dft", "known_error": "In our tests on 74 crystals, 83 quadrupole couplings of various elements lay typically 10% from the measured ones, and within 25% four times in five, though small ones can be far off."}, "notes": ["The gradients are for atoms at rest. Vzz is the tensor's principal value of largest size."], "values": {"sites": {"Ba": {"Vzz_1e21_V_per_m2": 0.0}, "Ca": {"Vzz_1e21_V_per_m2": 0.0}, "Pd": {"Vzz_1e21_V_per_m2": null}}}, "structure": {"cell": {"a": 7.856}, "sites": [["Ba", "4a", 0, 0, 0], ["Ca", "4c", 0.25, 0.25, 0.25], ["Pd", "16e", 0.6244, 0.6244, 0.6244]], "relaxed_in": "r²SCAN", "starting_structure": "a calculated one from the Alexandria database"}, "ground_state": {"method": "r²SCAN", "program": "dft", "energy_above_hull_meV_per_atom": 47, "magnetic_order": "none"}, "notes_on_the_results": {"notes": ["In 10²¹ V/m², Vzz comes out as −13.2 (asymmetry 0.00) at Pd. That isn't given as a value, since it's what is left of large parts that cancel, on which our codes have disagreed."]}, "run_times": {"this_property": ["r²SCAN single point with electric field gradients, 2 runs (6 atoms): 9 s (12×12×12 k-mesh) and 13 s (15×15×15 k-mesh) on 4 vCPUs (AMD EPYC)."]}}